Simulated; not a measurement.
{"formula": "KCuPuTe3", "space_group": "Cmcm", "property": "magnetic ground state among collinear orders", "method": {"name": "r²SCAN+rVV10", "program": "dft", "known_error": "On compounds of Ce, Yb and the actinides in our tests, it told rightly whether a magnet has a net moment or is an antiferromagnet in 29 of 41, and gave moments to 30 of 43 that have no magnetic order."}, "notes": ["The moments are spins alone, and a site's is that within a sphere whose radius is about 0.4 of its atom's shortest bond.", "A label such as Te1 counts that element's sites, in the structure's order.", "The values with spin–orbit coupling rest on a further run, with no atom moved and the spins started along c. All the others leave it out. A small change in an actinide's spin doesn't show that the coupling matters little.", "A partly filled 5f shell has several states in r²SCAN, and a calculation can end in one that is up to 0.1 eV per atom above the lowest, with another gap and another ranking of the magnetic orders.", "The moments on plutonium are the spins alone, without the orbital moment, which opposes the spin and is usually as large or larger. The real moments on plutonium, and their order, may be quite different, or they may vanish. With five 5f electrons plutonium's real moment is about 1 μB at most, and with six it is zero, so a larger spin here doesn't mean a larger real moment.", "The ground state's band edges weren't searched for again with spin–orbit coupling, so its gap with that may be too wide. The ground state's two gaps alone don't show whether spin–orbit coupling has inverted the bands."], "caution": "Some of these results are doubtful; see the notes after them.", "values": {"magnetic_order": "antiferromagnetic", "kind_of_order_is_decided_in_this_method": true, "net_moment_μB_per_formula_unit": 0.0, "site_moments_μB": {"Cu": [0.13, -0.13], "Pu": [4.57, -4.57], "Te1": [0.11, -0.11], "Te2": [0.11, -0.11]}, "with_spin_orbit": {"sizes_of_spin_moments_μB": {"Pu": 4.34}}, "without_it_on_the_same_k_points": {"sizes_of_spin_moments_μB": {"Pu": 4.57}}, "list_of_orders": [{"order": "the ground state's order (spins opposed in none of the Pu–Pu pairs at 4.37 Å, none at 5.68 Å and all at 7.90 Å)", "energy_meV_per_magnetic_atom": -3.8}, {"order": "parallel spins", "energy_meV_per_magnetic_atom": 0}, {"order": "spins opposed in none of the Pu–Pu pairs at 4.37 Å, half at 5.68 Å and all at 7.90 Å", "energy_meV_per_magnetic_atom": 5.3}, {"order": "spins opposed in none of the Pu–Pu pairs at 4.37 Å, half at 5.68 Å and half at 7.90 Å", "energy_meV_per_magnetic_atom": 6.3}, {"order": "spins opposed in all of the Pu–Pu pairs at 4.37 Å, half at 5.68 Å and half at 7.90 Å", "energy_meV_per_magnetic_atom": 9.7}]}, "structure": {"cell": {"a": 4.365, "b": 15.191, "c": 11.369}, "sites": [["K", "4c", 0, 0.2518, 0.25], ["Cu", "4c", 0, 0.5325, 0.25], ["Pu", "4a", 0, 0, 0], ["Te", "4c", 0, 0.9317, 0.25], ["Te", "8f", 0, 0.3682, 0.564]], "relaxed_in": "r²SCAN+rVV10", "starting_structure": "a calculated one from the Open Quantum Materials Database"}, "ground_state": {"method": "r²SCAN+rVV10", "program": "dft", "energy_above_hull_meV_per_atom": 7}, "notes_on_the_results": {"notes": ["By their coarse meshes of k-points, the list's energies can be several meV off.", "Spins are parallel out to 7.17 Å, and opposed in all of the Pu–Pu pairs at 7.90 Å and in none at 8.73 Å. The spins form alternating (010) layers, 7.6 Å apart.", "This is the lowest state found from ten collinear starts. The list's distances and energies, per Pu, are from rougher runs with fewer k-points, on the structure relaxed from parallel spins. With the full k-points, and relaxed only where that promised a gain, this state lies 3.9 meV per Pu below parallel spins. Relaxing this order promised next to no gain, so its structure is the one to which the parallel start relaxed. The list leaves out further states, from +7.5 up.", "In r²SCAN+rVV10, a gap as narrow as this crystal's is often half the real one, or less."]}}